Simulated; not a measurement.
{"formula": "Ca2Si", "space_group": "Pnma", "property": "point defect", "of": {"defect": "Mg on Ca's site", "site": ["Ca", "4c", 0.1537, 0.25, 0.5751]}, "method": {"name": "HSE06 supercell at one k-point, with the atoms held where r²SCAN left them after a search in PBEsol, and corrected for its size", "program": "VASP 6.6.1, with our DFT code for the band gap and the permittivities, and pydefect 0.10.1 for the correction", "known_error": "This sort of defect wasn't checked systematically, but donors' levels deeper than 0.1 eV were 0.3 eV from measured ones on average, and anion vacancies' 0.5 eV."}, "notes": ["VASP then ran HSE06 on one of the defect's structures and on the perfect cell, with the atoms held. Those are the states that were stable in r²SCAN or might become so, and the hybrid hasn't tested any other charge. The valence-band top is the perfect cell's highest level, moved by r²SCAN's step from its k-point to the true top, and the gap of 0.7 eV is HSE06's by our DFT code.", "An electron that might trap itself beside it wasn't sought. Places off the site weren't searched at a charge of 0, and so small an ion may lie lower at one. Only the nearest neighbours are listed, so longer bonds may be left out."], "caution": "Some of these results are doubtful; see the notes after them.", "structure": {"cell": {"a": 7.619, "b": 4.815, "c": 9.007}, "sites": [["Ca", "4c", 0.0194, 0.25, 0.1776], ["Ca", "4c", 0.1537, 0.25, 0.5751], ["Si", "4c", 0.2534, 0.25, 0.8958]], "relaxed_in": "r²SCAN", "starting_structure": "a calculated one from the Materials Project"}, "values": {"host_band_gap_eV": 0.71, "stable_charges": [0], "transition_levels": []}, "ground_state": {"method": "r²SCAN", "program": "our DFT code", "energy_above_hull_meV_per_atom": 0, "magnetic_order": "none"}, "notes_on_the_results": {"notes": ["Charges from +2 to −2 were calculated, in a supercell of 48 atoms whose images lie 11.8 Å apart. There, at one mean-value k-point, away from Γ, VASP relaxed 14 defect structures with PBEsol, and then, with r²SCAN, the best at each charge that the defect held. A relaxation stops, often at its first step in the second functional, once it is predicted to gain under 4 meV more in the first or 8 meV in the second, and that gain is counted. One that runs out of steps may have up to 50 meV left. The size correction (after Kumagai and Oba) uses a static permittivity of 23 to 27 by axis, from our DFT code's perturbation theory with r²SCAN. That functional gives this crystal a direct gap of only 0.54 eV, so the permittivity is a rough one, from a coarse k-mesh that avoids the points of high symmetry. Of two sites it is on the one that is lowest at a charge of 0, by 0.56 eV in PBEsol. Its other charges were started only there, and on another site its levels may differ.", "The defect is neutral at every Fermi level, with no level found in the gap. No positive state was found to be stable in the gap. No negative state was found to be stable in the gap.", "Counting from the valence-band top, the study from r²SCAN's energies, in the same gap, has no level in the gap.", "At a charge of 0, it has 4 Si at 2.87 to 2.95 Å and 7 Ca at 3.43 to 3.55 Å, where Ca had 4 Si at 2.98 to 3.06 Å and 7 Ca at 3.54 to 3.62 Å.", "The remaining notes are on the crystal's structure and ground state.", "At its size, the gap in r²SCAN is typically 20 to 40% too narrow, by our tests, and can be under half the real one."]}, "run_times": {"this_property": ["Our DFT code, r²SCAN single point (12 atoms, 45 k-points): 7 s on 4 vCPUs (AMD EPYC).", "Our DFT code, HSE06 single point with band energies (12 atoms, 54 k-points, bands at 2 k-points): 88 s on 16 vCPUs (AMD EPYC).", "Our DFT code, r²SCAN single point with band energies (12 atoms, 72 k-points, bands at 4 k-points): 14 s on 4 vCPUs (AMD EPYC).", "Our DFT code, r²SCAN DFPT permittivity and Born charges with their ground state (12 atoms, 45 k-points): 2.3 min on 16 vCPUs (AMD EPYC).", "Our DFT code, r²SCAN DFPT Γ-point phonons with their ground state (12 atoms, 45 k-points): 6.8 min on 16 vCPUs (AMD EPYC).", "pydefect, finite-size charge corrections, 12 runs: 2 to 3 s each on 4 vCPUs, summing to 30 s.", "Its runs, timed or not, include those on the perfect crystal, and the semilocal search for the defect's structures."]}}